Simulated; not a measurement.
{"material": "amorphous Ge₃₄Te₄₂Se₂₄", "family": "selector and phase-change alloys", "design": {"base": "Te", "second": "Ge", "second_percent": 34, "third": "Se", "third_percent": 24, "fourth": null, "fourth_percent": 0}, "nominal_atomic_percent": {"Ge": 34.0, "Se": 24.0, "Te": 42.0}, "method": "A learned potential (a NEP) cooled 6 melts of about 100 atoms (starting temperature 1200 K) at 0.7 K/ps, under 0.3 GPa, and another, PET-MAD, annealed them. r²SCAN+rVV10 then relaxed each glass's atoms and volume at 0 K. The melts were cooled under a load, which was chosen to bring six trial glasses near their measured densities. So fast a quench leaves more disorder than a real glass has, and the composition may really crystallise or unmix. VASP then calculated the cells in r²SCAN+rVV10 at one k-point, without spin. A cell counts as relaxed if no force is over 0.15 eV/Å. A learned potential proposes how the ions follow a strain or a field, and directions in which it slides are pinned. That can leave one cell's modulus a fifth too high. The moduli are Voigt's averages, an upper bound. Neighbours are counted within 0.4 Å of the sum of their covalent radii but not across four-membered rings, and their means are over the atoms. The mean bond length averages each kind of bond's median. The formation energy is from the elements' crystals and molecules, whose runs had their own cutoff and k-meshes, with no correction. The electrons' responses are plain r²SCAN's. The spectrum is of independent electrons on a finer mesh, with the empty bands raised by HSE06's shift. Tauc's line is fitted where α is 100,000 to 400,000 per cm. The index is at 1550 nm, from that spectrum alone. The index leaves out the defects' absorption, below the Tauc gap or under 0.25 eV in r²SCAN. A nearly gapless cell's index can be a fifth from the others'.", "check_against_measurements": {"summary": "Against measurements on chalcogenide films and glasses, this method's mean error, and its root-mean-square error in a change, were: density 3% low and 4% (32 cases, and 1 with no value); Young's modulus 14% low and 20% (32 cases); index 7% high and 11% (18 cases); dielectric constant κ 4% high and 24% (8 cases, and 2 with no value); Tauc gap 22% low and 29% (27 cases). Over amorphous materials of all sorts, they were 1% high and 2% for 50 bond lengths, and 1% high and 13% for 53 coordination numbers. Between like materials the Tauc gap did no better than predicting no change. There were too few cases to judge dielectric constant κ. No formation energy or thermal conductivity was compared.", "properties": {"density": {"bar": "met", "least_change_taken_as_resolved": "10%"}, "Young's modulus": {"bar": "missed, with an error in a change of 20%, against a bar of 13% and 44% for predicting no change", "least_change_taken_as_resolved": "22%"}, "refractive index": {"bar": "missed, with an error in a change of 11%, against a bar of 3.5% and 22% for predicting no change", "least_change_taken_as_resolved": "13%"}, "mean bond length": {"bar": "missed, with an error in a change of 2.7% among films, against a bar of 2% and 22% for predicting no change", "least_change_taken_as_resolved": "4%"}, "mean coordination number": {"bar": "missed, with an error in a change of 13% (15% among films), against a bar of 10% and 69% for predicting no change", "least_change_taken_as_resolved": "17%"}}, "failed": {"Tauc gap, between like materials": "an error in a change of 29%, against a bar of 9% and 24% for predicting no change"}}, "remarks": ["Tauc's line is fitted to the cells' mean r²SCAN spectrum of independent electrons, raised by that much, where α is 100,000 to 400,000 cm⁻¹."], "density_g_per_cm3": {"mean": 5.027, "standard_error": 0.026, "cells": 6}, "youngs_modulus_gpa": {"mean": 20.545, "standard_error": 0.685, "cells": 6}, "refractive_index": {"mean": 3.694, "standard_error": 0.045, "cells": 4}, "static_dielectric_constant": {"mean": 21.638, "standard_error": 2.847, "cells": 4}, "tauc_gap_ev": {"mean": 0.718, "standard_error": 0.05, "cells": 4}, "mean_coordination": {"mean": 2.7, "standard_error": 0.007, "cells": 6}, "mean_bond_length_angstrom": {"mean": 2.559, "standard_error": 0.002, "cells": 6}, "formation_energy_ev_per_atom": {"mean": -0.036, "standard_error": 0.002, "cells": 6}, "reuss_lower_bound_on_youngs_modulus_gpa": 18.042, "neighbours": {"Ge": {"Ge": {"number": 0.265, "median_distance_angstrom": 2.536}, "Se": {"number": 1.446, "median_distance_angstrom": 2.398}, "Te": {"number": 2.044, "median_distance_angstrom": 2.63}}, "Se": {"Ge": {"number": 2.049, "median_distance_angstrom": 2.398}, "Te": {"number": 0.028, "median_distance_angstrom": 2.57}}, "Te": {"Ge": {"number": 1.655, "median_distance_angstrom": 2.63}, "Te": {"number": 0.532, "median_distance_angstrom": 2.824}}}, "spectrum": {"note": "Near and below the gap it includes the defect states that so fast a quench leaves.", "photon_energy_ev": [0.2, 0.7, 1.2, 1.7, 2.2, 2.7, 3.2, 3.7], "epsilon_2": [0.0, 0.402, 3.834, 7.906, 10.084, 10.434, 10.219, 10.178]}, "notes_on_the_results": {"remarks": ["HSE06's highest filled and lowest empty levels at Γ, which may be a defect's, lie 1.04, 1.04, 0.83, 0.67 eV apart in the cells. It puts the six levels on each side of the gap 0.38 eV further apart, on average, than r²SCAN does.", "The cells' own indices are 3.567, 3.768, 3.691, 3.752, and those cells' mean density is 5.046 g/cm³.", "These cells' mean spectrum absorbs at the index's wavelength (α is about 8,000 cm⁻¹), so that figure is the real part."]}, "run_times": ["melt and quench on a learned NEP in LAMMPS, and an anneal on PET-MAD-S 1.6, 6 runs (100 atoms): 987 to 1,031 s each on 4 vCPUs (AMD EPYC).", "r²SCAN+rVV10 relaxation in VASP, 6 runs (100 atoms): 349 to 2,141 s each on 16 vCPUs (AMD EPYC, Intel Xeon).", "r²SCAN response to a field in VASP, 4 runs (100 atoms): 1,348 to 3,605 s each on 16 vCPUs (AMD EPYC, Intel Xeon).", "r²SCAN+rVV10 force constants in VASP, 4 runs (100 atoms): 563 to 855 s each on 16 vCPUs (AMD EPYC, Intel Xeon).", "r²SCAN+rVV10 elastic constants in VASP, 6 runs (100 atoms): 891 to 2,191 s each on 16 vCPUs (AMD EPYC, Intel Xeon).", "HSE06 levels in VASP, 4 runs (100 atoms): 228 to 300 s each on 16 vCPUs (AMD EPYC).", "r²SCAN optical spectrum in VASP, 4 runs (100 atoms): 337 to 842 s each on 16 vCPUs (AMD EPYC, Intel Xeon)."]}